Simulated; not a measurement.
{"molecule": "Sn(SiMe3)Cl3", "what": "The cross section and rate for the ionisation of trichloro(trimethylsilyl)tin by electrons, with its polarisability, in the gas", "formula": "C3H9Cl3SiSn", "ligands": {"SiMe3": "trimethylsilyl"}, "about": "Each species is calculated as one molecule in vacuum, in its lowest form found. Molecules are chosen to fill series, and some have never been made.", "series": ["The ions of M(SiMe3)Cl3, in the gas", "The ions of SnCl3X, in the gas", "The ions of Sn(SiMe3)X3, in the gas"], "method": {"structure": "The lowest form found of the neutral, a singlet, from starts that the learned potential OrbMol-v2 proposed. It was relaxed in ωB97X-D3(BJ), in PySCF.", "cross_section": "The binary-encounter-Bethe (BEB) model of Kim and Rudd (Phys. Rev. A 50, 3954), a formula with no fitted constant, on the binding and kinetic energies of Hartree–Fock orbitals from PySCF 2.15.1. Those are in def2-TZVP. The level with the largest share (93%) of the orbital that ωB97X-D3(BJ)'s ion lacks is moved to ωB97M-V's vertical ionisation energy, as is any that lies above that, and the others keep Hartree–Fock's energies, which are often too deep. The rates depend strongly on those levels, so they're rougher than the peak. It's the total over all the ions that a collision gives, but leaves out excitation followed by autoionisation. Orbitals of like energies are listed together. Atoms beyond Ne have that basis uncontracted, and SBKJC core potentials, after Huo and Kim (Chem. Phys. Lett. 319, 576). Ionisation from those cores is left out.", "on_G₀W₀'s_levels": "The same sum, on ωB97X-D3(BJ)'s orbitals in that basis, with their binding energies from PySCF's G₀W₀ (density-fitted, by analytic continuation), and with no level moved. Each estimates a band of the photoelectron spectrum, without spin–orbit coupling, though beyond about 20 eV a real band often breaks up into satellites. Levels that DFT puts deeper than 40 eV only keep DFT's energies, and are marked so. A level's make-up is Löwdin's, in the free atoms' orbitals.", "dipole_and_polarisability": "ωB97M-V without its VV10 term, in PySCF, with all electrons in x2c-TZVPPall and diffuse functions. The polarisability is the electronic part alone, from the dipole in small static fields."}, "checks_against_measurements": ["On 13 measured peak cross sections of main-group molecules (etchants, CO2 and halides of Si, Ga, Ge and Sn), BEB on Hartree–Fock's levels is off by a mean of 1.54 Å² (20.6%), and it misses the limits that were set beforehand (20% in values, 50% in their differences, and 85% of those with the right sign). Its mean signed error is -9.8%, and its largest is 3.71 Å². Its differences between related molecules are 38% off, and 10 of the 11 that are clearly not zero have the right sign. On those 13, BEB on G₀W₀'s levels is off by 22.7%, and misses the limits too. On 7 more (alcohols, oxides of nitrogen and C2H2), which are too few to judge, the two are off by 12.5% and 20.6%, or 16.1% and 19.5% with a rough value for SiMe4.", "The rates, and the cross sections away from the peak, aren't checked.", "On 240 measured photoelectron bands up to 20 eV, of 50 small closed-shell molecules with no metal (matched in order), G₀W₀ is off by a mean of 0.24 eV (1.6%) and at most 1.0 eV, which passes the limit of 3% that was set beforehand. On 58 measured first bands of closed shells, many with heavy atoms, G₀W₀ is off by a mean of 0.15 eV (1.3%) and at most 0.5 eV, which passes the limit of 3% that was set beforehand. Radicals' aren't checked.", "On 16 measured polarisabilities (of hydrides, halides, three metallocenes and OsO4), ωB97M-V is off by a mean of 0.31 Å³ (3.6%), which passes the limit of 6% that was set beforehand, as do its trends. It had no case like this one, so this counts as unchecked."], "vertical_ionisation_energy_eV": {"ωB97M-V": 9.81, "PBE0-D3(BJ)": 9.57, "r²SCAN-D4": 9.38, "B2GP-PLYP-D3(BJ)": 9.77}, "Hartree–Fock_orbitals_[binding_eV,kinetic_eV,electrons]": [[10.6, 21.0, 2, "moved to the ionisation energy"], [12.2, 23.7, 6], [12.7, 22.6, 4], [12.8, 27.8, 4], [13.4, 20.2, 2], [14.0, 20.7, 4], [15.3, 26.8, 2], [15.6, 25.6, 4], [16.2, 23.5, 6], [17.1, 19.1, 2], [18.9, 15.2, 2], [26.0, 33.1, 4], [27.2, 28.0, 2], [29.0, 14.6, 4], [29.7, 13.0, 2], [305.7, 435.9, 6]], "BEB_cross_section_Å²": {"10 eV": 0.0314, "12 eV": 0.387, "15 eV": 2.68, "20 eV": 8.42, "30 eV": 16.4, "50 eV": 22.7, "70 eV": 23.7, "100 eV": 22.7, "200 eV": 17.5, "500 eV": 10.0, "1000 eV": 6.0}, "its_peak": {"eV": 70, "Å²": 23.7}, "BEB_rate_coefficient_for_Maxwellian_electrons_m³_per_s": {"kT = 2 eV": {"value": 4e-16, "with_the_methods'_highest_and_lowest_ionisation_energies": [4e-16, 4.6e-16]}, "kT = 3 eV": {"value": 3.9e-15, "with_the_methods'_highest_and_lowest_ionisation_energies": [3.9e-15, 4.1e-15]}, "kT = 5 eV": {"value": 2.9e-14, "with_the_methods'_highest_and_lowest_ionisation_energies": [2.9e-14, 3e-14]}, "kT = 10 eV": {"value": 1.6e-13, "with_the_methods'_highest_and_lowest_ionisation_energies": [1.6e-13, 1.6e-13]}}, "on_G₀W₀'s_levels": {"G₀W₀_levels_[binding_eV,kinetic_eV,electrons,make-up]": [[10.1, 22.0, 2, "45% Cl 3p, 21% Si 3p"], [11.4, 24.0, 6, "99% Cl 3p"], [11.8, 22.4, 4, "98% Cl 3p"], [12.0, 28.7, 4, "66% C 2p"], [12.4, 20.2, 2, "70% Cl 3p"], [13.1, 20.8, 4, "80% Cl 3p"], [14.4, 27.5, 2, "59% C 2p, 39% H 1s"], [14.7, 26.0, 4, "59% C 2p, 36% H 1s"], [15.2, 23.7, 6, "56% C 2p, 31% H 1s"], [15.9, 19.4, 2, "35% C 2p, 24% Cl 3p"], [17.3, 15.1, 2, "23% Sn 5s, 20% C 2p"], [22.9, 33.9, 4, "52% C 2s, 36% H 1s"], [23.8, 27.8, 2, "48% C 2s, 31% H 1s"], [24.3, 14.7, 4, "89% Cl 3s"], [25.1, 12.8, 2, "81% Cl 3s"], [279.8, 435.5, 6, "99% C 1s", "DFT's"]], "BEB_cross_section_Å²": {"12 eV": 0.541, "15 eV": 3.84, "20 eV": 10.6, "30 eV": 19.4, "50 eV": 25.9, "70 eV": 26.8, "100 eV": 25.4, "200 eV": 19.3, "500 eV": 11.0, "1000 eV": 6.54}, "its_peak": {"eV": 66, "Å²": 26.8}, "BEB_rate_coefficient_for_Maxwellian_electrons_m³_per_s": {"kT = 2 eV": 5.4e-16, "kT = 3 eV": 5.1e-15, "kT = 5 eV": 3.6e-14, "kT = 10 eV": 1.9e-13}, "agreement": "Its first level, at 10.12 eV, is 3% above ωB97M-V's vertical ionisation energy. Its peak is 13% above that on Hartree–Fock's levels, and its rate at kT = 3 eV is 32% above theirs."}, "in_ωB97M-V": {"dipole_moment_D": 6.0, "mean_polarisability_Å³": 22.0}, "atoms_in_ωB97X-D3(BJ)_Å": "Sn 0.000 0.000 0.000; C -0.563 3.253 -1.259; Si 0.618 1.858 -1.620; C 2.392 2.287 -1.243; C 0.390 1.128 -3.319; H -1.607 2.932 -1.398; H -0.371 4.099 -1.939; H -0.448 3.613 -0.225; H 2.505 2.622 -0.200; H 3.052 1.419 -1.399; H 2.734 3.100 -1.904; H 1.034 0.246 -3.460; H -0.655 0.821 -3.482; H 0.651 1.871 -4.091; Cl 1.090 -2.002 -0.416; Cl -2.252 -0.545 -0.016; Cl 0.471 0.477 2.218", "run_times": ["ωB97X-D3(BJ) relaxations of a neutral species, with its vibrations, and its single points in four functionals and with spin–orbit coupling, and its ions at that structure, its Hartree–Fock orbitals and its dipole in small fields, in PySCF (17 atoms): 1,180 s on 8 vCPUs (Intel Xeon).", "ωB97X-D3(BJ) single points of a neutral and its cation, with the neutral's Hartree–Fock orbitals and G0W0 levels, in PySCF (17 atoms): 260 s on 8 vCPUs (Intel Xeon)."]}